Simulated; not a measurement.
{"formula": "Ba2SrCaNi", "space_group": "P4/mmm", "property": "electric field gradients and quadrupole couplings", "method": {"name": "r²SCAN", "program": "our DFT code", "known_error": "These runs use our DFT code's usual PAW data, as the ground state did."}, "notes": ["The gradients are for atoms at rest. Vzz is the tensor's principal value of largest size. A coupling is the size of eQVzz/h, for the isotope's tabulated quadrupole moment Q (Stone, IAEA, INDC(NDS)-0833, 2021).", "The gradients are those of the magnetic state, whose order, uneven filling of the orbitals or slight distortion can give a site a gradient or an asymmetry that the structure's symmetry forbids. Where it makes a site's atoms differ, the largest is given. An NQR line leaves out the hyperfine field of that order, which would split it."], "caution": "Some of these results are doubtful; see the notes after them.", "values": {"sites": {"Ba": {"Vzz_1e21_V_per_m2": -6.03, "asymmetry": 0.92, "Vzz_axis": "at right angles to c (towards a neighbouring Ni)", "isotope": "137Ba", "quadrupole_coupling_size_MHz": 34.4, "highest_NQR_line_MHz": 19.5}, "Sr": {"Vzz_1e21_V_per_m2": 1.07, "asymmetry": 0.0, "isotope": "87Sr", "quadrupole_coupling_size_MHz": 7.89, "highest_NQR_line_MHz": 1.32}, "Ca": {"Vzz_1e21_V_per_m2": -3.33, "asymmetry": 0.0, "isotope": "43Ca", "quadrupole_coupling_size_MHz": 3.29, "highest_NQR_line_MHz": 0.705}, "Ni": {"Vzz_1e21_V_per_m2": -2.08, "asymmetry": 0.0, "isotope": "61Ni", "quadrupole_coupling_size_MHz": 8.13, "highest_NQR_line_MHz": 4.07}}}, "structure": {"cell": {"a": 6.154, "c": 5.889}, "sites": [["Ba", "2e", 0, 0.5, 0.5], ["Sr", "1a", 0, 0, 0], ["Ca", "1c", 0.5, 0.5, 0], ["Ni", "1d", 0.5, 0.5, 0.5]], "relaxed_in": "r²SCAN", "starting_structure": "a calculated one from the Alexandria database"}, "ground_state": {"method": "r²SCAN", "program": "our DFT code", "energy_above_hull_meV_per_atom": null, "magnetic_order": "antiferromagnetic"}, "notes_on_the_results": {"notes": ["The gradient at Ni is less sure than the known error says. In our repeats of gradients over 0.3 × 10²¹ V/m² that passed our other checks, our DFT code's and VASP's sizes differed by over a quarter at 17 of 48 sites of Ni, against 4% of the sites of most other elements.", "At Sr, Ca and Ni, a coarser mesh of k-points may change the gradient by up to a quarter, or by 0.04 × 10²¹ V/m² where it is small.", "Where the asymmetry is near 1, Vzz's sign and axis say little.", "The remaining notes are on the crystal's structure and ground state.", "Only some starts reach its moments, and DFT often gives such a metal moments that the real one lacks, so this one's may not be real.", "We don't give the energy above the hull, which is in doubt."]}, "run_times": {"this_property": ["Our DFT code, r²SCAN single point with electric field gradients (10 atoms, 882 k-points, spin-polarised): 2.8 min on 16 vCPUs (Intel Xeon).", "Our DFT code, r²SCAN single point with electric field gradients on a coarser k-mesh as a check (10 atoms, 432 k-points, spin-polarised): 6.0 min on 4 vCPUs (Intel Xeon).", "Together these used 68 vCPU-minutes."]}}